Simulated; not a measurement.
{"material": "amorphous SiO₂/largely crystalline HfO₂ with an oxide layer of 75% Ti and 25% W", "family": "dipole layers between amorphous silica and largely crystalline hafnia", "design": {"dopant": "W", "codopant": "Ti", "share": 75}, "added_cations_1e14_per_cm2": {"Ti": 5.44, "W": 1.81}, "method": "Learned potentials made this structure. NEP89 quenched the two films, and PET-MAD relaxed them, and then, with every mass set to 25 u, melted the middle of the stack at 5000 K, held it at 3200 K for 4.5 ps, cooled it to 1400 K in 9 ps and then to 100 K, and relaxed it. r²SCAN at 500 eV (PAW, Γ point, dipole correction) then relaxed it for up to 12 steps, towards 0.12 eV/Å. Atoms tagged 0 stayed where the potentials put them, and those tagged 2 moved as one body. The undoped stacks' and crystalline oxides' values were calculated beforehand in the DFT code, with the same PAW files. A threshold shift is the vacuum step of a blank, which is the same stack with a layer of HfO₂, less this stack's.", "check_against_measurements": "This method missed its check: for six elements, differences between mean shifts were 0.32 V off, where 0.25 was allowed and predicting no change gives 0.44. That supports a large change's direction, and not its size. The other quantities are unchecked. Measured with Ti alone, in other stacks: about +0.25 V for 1 nm of its oxide (Maeng et al., Applied Physics Letters 96, 082905, 2010). No measured shift was compared for W.", "limits": "There is no silicon channel, gate metal or fixed charge, and the layer was put at the interface by hand. The potentials have no explicit long-range electrostatics. PET-MAD's energies favour large dipoles more than r²SCAN's do, so it probably exaggerates differences between layers. The slab's free faces can set its gap. The melt's height is fixed by an assumed volume for each oxide, which the added thickness mostly repeats.", "note": "This is one small glass. Its step scatters from glass to glass by 0.6 to 1.2 V, depending on the layer, so only the mean of many is a prediction. A state's shares are as the DFT code divides it among the atoms, and another division would give other shares.", "zero_of_the_shifts": "The blank only adds HfO₂ to HfO₂, which should shift nothing, yet its vacuum step lies 0.26 ± 0.05 V from that of the stack with no layer, for an unknown cause. So the zero of these shifts is unsure by about that much, and those from the blank were mostly more negative than the measured ones. This layer's mean shift is negative from the blank and positive from the stack with no layer, so the calculation doesn't show which way it moves a threshold.", "threshold_shift_of_all_cells_V": {"mean": -0.244, "standard_error": 0.078, "cells": 125, "mean_from_the_stack_with_no_layer": 0.011}, "r2SCAN": {"vacuum_step_hafnia_less_silica_eV": -1.563, "slab_gap_eV": 3.522, "highest_filled_state_shares": {"O": 0.95, "Si": 0.0, "Hf": 0.03, "Ti": 0.02, "W": 0.0}, "lowest_empty_state_shares": {"O": 0.22, "Si": 0.0, "Hf": 0.04, "Ti": 0.72, "W": 0.02}, "threshold_shift_V": -0.127, "largest_force_left_eV_per_angstrom": 0.082, "dopants": {"Ti": {"effective_coordination_number": 4.68, "oxygen_bond_angstrom": 1.889, "share_of_its_oxygens_on_Si": 0.07, "share_of_its_oxygens_on_Hf": 0.7}, "W": {"effective_coordination_number": 4.56, "oxygen_bond_angstrom": 1.855, "share_of_its_oxygens_on_Si": 0.0, "share_of_its_oxygens_on_Hf": 0.73}}, "Si_O_Si_bridges": 47, "oxygens_on_one_Si": 2, "O_O_bonds": 0}, "structure_from_the_learned_potentials": {"cell_angstrom": [10.5, 10.5, 29.0], "elements": "O O O O O O O O O Si O O Si Si O Si Si Si O O O O O O O Si O O O O O Si O O O O O O O O O O Si Si Si O Si O O O Si O O O Si Si O O Si Si Si O Si O Si Si O O Si O Si Si O Hf O O O O O O O Hf Hf O O O Hf Hf O Hf O O O Hf Hf O Hf O O O Hf O O O O O O Hf O O O O Hf O O Hf O Hf Hf O O O O Hf O Hf O O O O O Hf O Hf Hf O Hf Hf O Hf O Hf O O O Ti O O O O O Ti O O Ti O O O O O Ti O W Ti O Ti W O O O", "tags": "10010001001010111010110111011000110111100011001000000010111011111011000022212112122111212112221111111212121121222111112212211211122222122122212211111111111111111111111111", "positions_angstrom": [[2.37, 2.736, 10.02], [7.977, 2.748, 6.7], [0.426, 9.484, 7.282], [2.485, 9.868, 12.075], [2.584, 2.646, 5.573], [4.185, 0.449, 6.034], [9.515, 9.741, 5.096], [1.623, 5.816, 9.699], [2.039, 4.202, 7.599], [7.746, 1.691, 7.896], [10.449, 9.913, 12.094], [6.371, 1.012, 7.439], [2.469, 1.279, 9.298], [0.568, 9.525, 5.656], [5.809, 4.321, 12.73], [5.314, 5.079, 9.557], [1.521, 5.986, 11.3], [9.56, 9.828, 8.07], [6.214, 10.222, 10.147], [1.297, 8.131, 5.159], [8.64, 6.229, 9.862], [3.948, 0.671, 9.525], [8.597, 4.931, 5.459], [8.56, 8.176, 11.666], [7.471, 2.033, 9.467], [2.289, 3.0, 11.637], [0.085, 3.268, 6.071], [7.988, 5.698, 12.284], [5.752, 6.091, 10.811], [8.351, 9.051, 7.315], [9.152, 0.88, 7.9], [5.559, 10.349, 6.692], [3.715, 2.716, 12.353], [0.018, 6.399, 11.713], [2.138, 6.81, 7.334], [1.322, 0.41, 10.051], [9.577, 9.374, 9.61], [6.153, 1.889, 11.752], [1.836, 4.52, 11.943], [9.245, 4.48, 8.043], [2.243, 1.184, 7.725], [7.773, 6.522, 7.41], [8.956, 6.619, 11.393], [3.353, 8.556, 11.717], [9.147, 3.828, 6.534], [1.614, 5.299, 5.276], [5.169, 3.16, 11.81], [8.038, 7.598, 5.073], [1.598, 0.23, 5.323], [6.657, 4.666, 8.67], [1.607, 3.85, 6.081], [4.051, 5.562, 8.592], [10.165, 6.702, 6.439], [6.602, 9.758, 5.552], [6.988, 1.043, 10.675], [1.216, 6.734, 5.999], [1.277, 7.976, 14.437], [9.387, 7.828, 17.986], [4.828, 9.807, 9.436], [2.69, 1.112, 6.156], [6.36, 5.808, 12.364], [2.559, 7.138, 11.783], [9.163, 9.581, 11.16], [4.012, 8.657, 10.226], [1.244, 0.29, 11.686], [8.066, 5.465, 8.59], [4.9, 3.71, 10.304], [8.267, 0.391, 11.401], [8.619, 6.443, 6.037], [5.19, 9.317, 7.924], [2.451, 5.576, 8.347], [8.099, 9.102, 5.703], [5.592, 3.838, 22.11], [4.122, 7.339, 23.497], [2.826, 2.092, 23.872], [4.389, 2.606, 16.741], [5.269, 9.088, 23.922], [1.654, 7.364, 18.249], [0.909, 0.434, 14.462], [8.121, 3.84, 21.92], [7.002, 5.526, 20.318], [6.708, 5.588, 22.4], [1.458, 2.091, 22.397], [7.152, 2.046, 16.395], [9.506, 9.056, 20.131], [9.345, 3.392, 18.058], [1.459, 9.09, 22.395], [0.58, 5.497, 18.243], [0.02, 2.088, 23.924], [3.284, 0.428, 19.781], [4.656, 0.18, 18.163], [2.827, 9.093, 23.87], [2.826, 5.594, 23.871], [4.122, 0.338, 23.5], [8.247, 3.787, 19.76], [1.507, 3.719, 18.387], [3.022, 3.884, 19.803], [0.641, 1.884, 16.833], [9.58, 2.105, 20.124], [4.44, 4.93, 15.218], [5.752, 8.974, 18.524], [2.872, 7.34, 21.912], [1.743, 0.389, 18.569], [5.267, 5.588, 23.922], [7.016, 8.614, 16.584], [8.076, 5.591, 23.876], [6.998, 2.033, 20.057], [5.804, 1.949, 18.119], [0.342, 3.841, 22.11], [6.959, 9.043, 20.167], [0.343, 7.341, 22.109], [0.02, 9.09, 23.922], [9.373, 7.34, 23.502], [4.015, 4.657, 18.08], [6.706, 4.0, 18.269], [8.319, 3.816, 16.381], [1.735, 8.977, 20.274], [0.475, 9.223, 18.654], [4.121, 3.838, 23.5], [8.122, 0.34, 21.918], [9.8, 0.383, 18.367], [8.078, 2.092, 23.877], [8.124, 7.339, 21.918], [2.271, 7.568, 16.066], [1.765, 5.623, 20.176], [6.709, 2.09, 22.402], [7.119, 0.187, 18.103], [4.382, 5.605, 20.266], [4.256, 9.078, 20.013], [2.872, 0.34, 21.914], [5.594, 0.34, 22.11], [9.375, 0.339, 23.501], [0.343, 0.34, 22.106], [1.457, 5.592, 22.396], [3.104, 7.345, 19.827], [5.269, 2.089, 23.927], [6.71, 9.09, 22.4], [8.394, 0.35, 19.796], [5.596, 7.339, 22.109], [9.372, 3.839, 23.504], [8.078, 9.092, 23.875], [8.408, 7.288, 19.835], [2.869, 3.84, 21.916], [0.019, 5.59, 23.925], [9.557, 3.156, 15.029], [5.566, 5.63, 18.849], [7.361, 5.669, 15.933], [9.145, 7.809, 15.161], [4.3, 2.263, 19.608], [2.185, 3.24, 15.115], [4.498, 8.739, 12.819], [0.173, 9.383, 14.953], [9.609, 5.622, 16.836], [6.271, 10.044, 14.656], [7.4, 0.087, 15.995], [1.278, 1.846, 12.229], [9.01, 10.355, 15.436], [1.793, 2.141, 20.285], [6.086, 6.891, 13.525], [7.028, 6.956, 18.365], [5.39, 8.437, 14.314], [2.058, 5.579, 16.5], [8.287, 7.13, 16.524], [0.45, 1.951, 18.723], [4.567, 7.25, 18.312], [0.625, 2.163, 15.152], [3.395, 4.071, 16.234], [4.085, 8.129, 15.562], [0.968, 9.136, 16.597], [9.537, 5.575, 19.662]]}, "structure_after_r2SCAN": {"cell_angstrom": [10.5, 10.5, 29.0], "elements": "O O O O O O O O O Si O O Si Si O Si Si Si O O O O O O O Si O O O O O Si O O O O O O O O O O Si Si Si O Si O O O Si O O O Si Si O O Si Si Si O Si O Si Si O O Si O Si Si O Hf O O O O O O O Hf Hf O O O Hf Hf O Hf O O O Hf Hf O Hf O O O Hf O O O O O O Hf O O O O Hf O O Hf O Hf Hf O O O O Hf O Hf O O O O O Hf O Hf Hf O Hf Hf O Hf O Hf O O O Ti O O O O O Ti O O Ti O O O O O Ti O W Ti O Ti W O O O", "tags": "10010001001010111010110111011000110111100011001000000010111011111011000022212112122111212112221111111212121121222111112212211211122222122122212211111111111111111111111111", "positions_angstrom": [[2.32, 2.602, 10.057], [7.977, 2.748, 6.7], [0.426, 9.484, 7.282], [2.548, 9.648, 11.995], [2.584, 2.646, 5.573], [4.185, 0.449, 6.034], [9.515, 9.741, 5.096], [1.599, 5.71, 9.694], [2.039, 4.202, 7.599], [7.746, 1.691, 7.896], [10.486, 9.739, 12.024], [6.371, 1.012, 7.439], [2.474, 1.173, 9.297], [0.568, 9.525, 5.656], [5.898, 4.095, 12.63], [5.297, 5.017, 9.539], [1.509, 5.841, 11.298], [9.56, 9.828, 8.07], [6.285, 10.111, 10.101], [1.297, 8.131, 5.159], [8.67, 6.258, 9.824], [3.949, 0.56, 9.559], [8.597, 4.931, 5.459], [8.534, 8.096, 11.684], [7.483, 1.984, 9.484], [2.238, 2.843, 11.668], [0.085, 3.268, 6.071], [8.045, 5.54, 12.188], [5.744, 5.974, 10.827], [8.351, 9.051, 7.315], [9.152, 0.88, 7.9], [5.559, 10.349, 6.692], [3.697, 2.652, 12.332], [0.038, 6.368, 11.698], [2.138, 6.81, 7.334], [1.344, 0.258, 10.016], [9.534, 9.324, 9.592], [6.064, 1.699, 11.689], [1.716, 4.353, 11.948], [9.245, 4.48, 8.043], [2.243, 1.184, 7.725], [7.773, 6.522, 7.41], [8.976, 6.559, 11.369], [3.433, 8.336, 11.704], [9.147, 3.828, 6.534], [1.614, 5.299, 5.276], [5.141, 3.01, 11.721], [8.038, 7.598, 5.073], [1.598, 0.23, 5.323], [6.657, 4.666, 8.67], [1.607, 3.85, 6.081], [4.051, 5.562, 8.592], [10.165, 6.702, 6.439], [6.602, 9.758, 5.552], [7.016, 0.942, 10.653], [1.216, 6.734, 5.999], [1.497, 7.098, 14.354], [9.664, 6.885, 17.922], [4.864, 9.721, 9.454], [2.69, 1.112, 6.156], [6.424, 5.578, 12.301], [2.638, 6.922, 11.729], [9.154, 9.492, 11.153], [4.144, 8.511, 10.247], [1.302, 0.072, 11.64], [8.066, 5.465, 8.59], [4.878, 3.611, 10.23], [8.285, 0.319, 11.428], [8.619, 6.443, 6.037], [5.19, 9.317, 7.924], [2.451, 5.576, 8.347], [8.099, 9.102, 5.703], [5.926, 2.844, 22.038], [4.456, 6.345, 23.425], [3.16, 1.098, 23.8], [4.695, 1.675, 16.68], [5.602, 8.094, 23.851], [1.941, 6.407, 18.173], [1.186, -0.437, 14.39], [8.455, 2.846, 21.848], [7.32, 4.564, 20.251], [7.042, 4.594, 22.329], [1.791, 1.097, 22.326], [7.481, 1.136, 16.398], [9.827, 8.084, 20.084], [9.635, 2.427, 18.0], [1.793, 8.096, 22.323], [0.885, 4.514, 18.182], [0.354, 1.094, 23.852], [3.572, -0.55, 19.704], [4.955, -0.771, 18.112], [3.161, 8.099, 23.798], [3.159, 4.6, 23.799], [4.456, -0.656, 23.428], [8.562, 2.82, 19.697], [1.799, 2.738, 18.326], [3.321, 2.898, 19.737], [0.91, 0.943, 16.756], [9.892, 1.128, 20.056], [4.735, 4.027, 15.198], [6.042, 8.01, 18.449], [3.206, 6.346, 21.841], [2.038, -0.593, 18.485], [5.6, 4.594, 23.851], [7.289, 7.7, 16.524], [8.41, 4.597, 23.805], [7.309, 1.062, 20.0], [6.094, 1.0, 18.074], [0.676, 2.847, 22.039], [7.273, 8.054, 20.08], [0.677, 6.347, 22.038], [0.354, 8.096, 23.851], [9.706, 6.346, 23.431], [4.261, 3.716, 18.03], [6.985, 3.05, 18.23], [8.627, 2.908, 16.324], [2.064, 7.999, 20.202], [0.768, 8.245, 18.601], [4.454, 2.844, 23.429], [8.456, -0.654, 21.846], [10.088, -0.596, 18.292], [8.412, 1.098, 23.806], [8.457, 6.345, 21.847], [2.453, 6.632, 15.991], [2.078, 4.651, 20.094], [7.043, 1.096, 22.331], [7.413, -0.757, 18.06], [4.699, 4.615, 20.218], [4.564, 8.103, 19.931], [3.205, -0.654, 21.842], [5.928, -0.654, 22.039], [9.708, -0.656, 23.429], [0.677, -0.654, 22.035], [1.791, 4.598, 22.325], [3.415, 6.365, 19.752], [5.602, 1.095, 23.855], [7.044, 8.095, 22.328], [8.704, -0.623, 19.735], [5.93, 6.345, 22.038], [9.706, 2.845, 23.432], [8.411, 8.098, 23.804], [8.715, 6.316, 19.759], [3.203, 2.846, 21.844], [0.353, 4.596, 23.853], [9.857, 2.264, 14.973], [5.879, 4.654, 18.802], [7.657, 4.742, 15.815], [9.427, 6.891, 15.118], [4.598, 1.299, 19.546], [2.498, 2.313, 15.056], [4.491, 8.429, 12.905], [0.42, 8.518, 14.902], [9.868, 4.681, 16.807], [6.386, 9.438, 14.816], [7.707, -0.779, 16.017], [1.34, 1.594, 12.293], [9.266, 9.468, 15.301], [2.104, 1.149, 20.213], [6.152, 6.532, 13.564], [7.344, 5.97, 18.274], [5.389, 7.966, 14.367], [2.313, 4.622, 16.436], [8.541, 6.204, 16.454], [0.739, 0.967, 18.639], [4.891, 6.266, 18.27], [0.921, 1.277, 15.076], [3.692, 3.135, 16.191], [4.206, 7.426, 15.659], [1.199, 8.197, 16.535], [9.842, 4.603, 19.601]]}, "run_times": ["melt and quench of 2 cells with the learned potential PET-MAD, 64 runs (170 atoms): 3,708 to 6,446 s each on 4 vCPUs (AMD EPYC).", "r²SCAN relaxation, 128 runs (170 atoms): 111 to 1,023 s each on 16 vCPUs (AMD EPYC, Intel Xeon).", "HSE06 single point, 4 runs (170 atoms): 633 to 946 s each on 16 vCPUs (AMD EPYC, Intel Xeon)."]}